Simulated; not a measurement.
{"formula": "CaAg10Al2", "space_group": "Fmmm", "property": "Bader charges", "method": {"name": "r²SCAN, with Bader's analysis of the density", "program": "our DFT code", "known_error": "In our tests on over 100 crystals, our DFT code's and VASP's mean charges of an element differed by 0.01 e in the median, and by about 0.3 e at most, in perchlorates, where our DFT code's match a calculation with all the electrons."}, "notes": ["Sites are numbered by element in the order of the structure's list, and are given only where an element's atoms differ by 0.05 e or more.", "A Bader charge is not an oxidation state: in a salt it's usually smaller, and in an alloy it also counts how the atoms share the space.", "Our own script averages the atoms' charges, and gives any maximum of the density on a bond between two like atoms of a non-metal or metalloid to those atoms.", "Electrons between the atoms, as in an electride, count as an atom's unless the density has a maximum there."], "values": {"mean_charges_e": {"Ca": 1.46, "Ag": -0.34, "Al": 0.97}, "charges_of_unlike_sites_e": {"Ag1": -0.16, "Ag2": -0.48, "Ag3": -0.29}, "mean_basin_volumes_Å3": {"Ca": 14.7, "Ag": 20.1, "Al": 11.8}}, "structure": {"cell": {"a": 5.391, "b": 13.176, "c": 13.461}, "sites": [["Ca", "4a", 0, 0, 0], ["Ag", "8e", 0.25, 0.25, 0], ["Ag", "16m", 0, 0.107, 0.3875], ["Ag", "16m", 0, 0.1711, 0.1772], ["Al", "8d", 0.25, 0, 0.25]], "relaxed_in": "r²SCAN", "starting_structure": "a calculated one from the Alexandria database"}, "ground_state": {"method": "r²SCAN", "program": "our DFT code", "energy_above_hull_meV_per_atom": 21, "magnetic_order": "none"}, "run_times": {"this_property": ["Our DFT code, r²SCAN single point with Bader charges (13 atoms, 384 k-points): 18 s on 16 vCPUs (AMD EPYC)."]}}